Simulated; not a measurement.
{"material": "amorphous B₆₁Si₂₄H₁₅ at 1.886 g/cm³", "family": "covalent amorphous films", "design": {"base": "B", "second": "H", "second_percent": 15, "third": "Si", "third_percent": 24, "fourth": null, "fourth_percent": 0, "packing": 83}, "nominal_atomic_percent": {"B": 61.0, "H": 15.0, "Si": 24.0}, "method": "One cell of this glass, which learned potentials quenched from the melt and DFT then relaxed. One cell's values scatter about the glass's. Springs hindered gas molecules from forming while it was hot, and where there is Si they also hinder any O from bonding to C or H. The density is an input. So fast a quench leaves far more dangling bonds than a real film has, and the composition may really crystallise or unmix. VASP then calculated the cells in r²SCAN+rVV10 at one k-point, without spin. A cell counts as relaxed if no force is over 0.15 eV/Å. A learned potential proposes how the ions follow a strain or a field, and directions in which it slides are pinned. That can leave one cell's modulus a fifth too high. The moduli are Voigt's averages, an upper bound. Neighbours are counted within 0.4 Å of the sum of their covalent radii but not across four-membered rings, and their means are over the atoms other than hydrogen. The mean bond length averages each kind of bond's median, and leaves out bonds to hydrogen. The formation energy is from the elements' crystals and molecules, whose runs had their own cutoff and k-meshes, with no correction. The electrons' responses are plain r²SCAN's. The spectrum is of independent electrons on a finer mesh, with the empty bands raised by HSE06's shift. The index is at 633 nm, from ε∞ in a finite field, with that spectrum's dispersion. A defect's absorption can pull a cell's index below √ε∞.", "check_against_measurements": {"summary": "Against measurements on deposited films, at their measured densities, this method's mean error, and its root-mean-square error in a change, were: Young's modulus 15% high and 31% (9 cases, and 4 with no value); index 31% high and 76% (10 cases, and 7 with no value); dielectric constant κ 4% low and 23% (13 cases, and 1 with no value). Over amorphous materials of all sorts, they were 1% high and 2% for 50 bond lengths, and 1% high and 13% for 53 coordination numbers. The index did no better than predicting no change. No formation energy or thermal conductivity was compared.", "properties": {"Young's modulus": {"bar": "missed, with an error in a change of 31%, against a bar of 22% and 143% for predicting no change", "least_change_taken_as_resolved": "37%"}, "dielectric constant κ": {"bar": "missed, with an error in a change of 23%, against a bar of 15% and 40% for predicting no change", "least_change_taken_as_resolved": "27%"}, "mean bond length": {"bar": "missed, with an error in a change of 2.7% among films, against a bar of 2% and 22% for predicting no change", "least_change_taken_as_resolved": "4%"}, "mean coordination number": {"bar": "missed, with an error in a change of 13% (15% among films), against a bar of 10% and 69% for predicting no change", "least_change_taken_as_resolved": "17%"}}, "failed": {"refractive index": "an error in a change of 76%, against a bar of 3.5% and 18% for predicting no change"}}, "atoms_in_the_cell": {"B": 69, "H": 17, "Si": 27}, "density_g_per_cm3": 1.886, "youngs_modulus_gpa": 124.821, "mean_coordination": 5.406, "mean_bond_length_angstrom": 1.9, "formation_energy_ev_per_atom": 0.171, "pressure_gpa": -0.088, "bulk_modulus_gpa": 77.665, "shear_modulus_gpa": 50.652, "hse06_gap_between_levels_at_gamma_ev": 0.906, "failures": ["It gave no response to a field. Its ε∞ was very uneven or far too large, as a level in the gap can make it, and is left out."], "structure_from_the_learned_potential": {"cubic_cell_side_angstrom": 11.023, "positions_angstrom": {"B": [[10.843, 5.763, 1.114], [1.1, 5.591, 3.845], [4.431, 3.827, 7.357], [8.491, 4.044, 1.673], [8.811, 4.189, 8.139], [1.251, 3.688, 3.753], [10.711, 5.857, 8.617], [2.853, 4.623, 7.338], [9.092, 6.224, 7.617], [3.733, 4.462, 8.891], [4.083, 5.024, 6.067], [0.385, 9.515, 0.628], [10.183, 4.308, 9.227], [4.853, 6.553, 6.563], [6.845, 0.85, 1.835], [4.492, 5.987, 9.406], [5.693, 6.247, 8.114], [5.447, 4.593, 8.606], [2.79, 4.408, 2.755], [7.559, 7.411, 0.685], [1.049, 0.185, 0.326], [1.377, 5.592, 0.432], [10.713, 4.519, 3.69], [0.074, 0.038, 8.565], [4.156, 7.147, 8.076], [10.711, 0.952, 10.231], [1.226, 9.781, 8.833], [10.214, 8.583, 10.588], [1.705, 3.095, 2.148], [10.426, 9.374, 8.884], [4.725, 10.423, 0.595], [9.036, 9.685, 10.05], [2.58, 6.118, 3.078], [9.038, 0.196, 10.84], [1.791, 9.833, 10.517], [0.022, 3.157, 2.597], [1.397, 0.272, 9.651], [10.721, 6.037, 2.814], [4.092, 0.946, 1.093], [10.088, 4.519, 2.026], [9.488, 0.034, 9.139], [6.742, 8.682, 1.425], [9.331, 4.727, 6.685], [5.403, 1.905, 1.806], [10.451, 0.243, 0.901], [9.636, 9.791, 0.658], [2.801, 5.769, 1.425], [0.481, 3.976, 0.977], [6.663, 2.203, 0.581], [10.717, 4.305, 7.607], [0.767, 8.534, 9.963], [1.239, 6.58, 1.984], [10.616, 5.895, 6.895], [7.403, 0.614, 0.176], [4.595, 0.627, 10.35], [6.402, 10.322, 1.088], [7.642, 3.677, 0.25], [8.609, 4.023, 9.809], [6.19, 1.413, 10.124], [5.659, 4.994, 6.869], [6.047, 10.697, 10.446], [5.919, 7.191, 1.506], [8.233, 7.574, 6.537], [2.894, 5.986, 8.57], [2.337, 4.169, 0.941], [5.26, 0.151, 2.122], [9.074, 5.699, 9.351], [4.909, 2.175, 0.11], [3.145, 6.293, 6.867]], "H": [[1.893, 9.478, 7.893], [0.108, 0.563, 7.494], [3.303, 6.878, 3.668], [7.168, 8.128, 6.935], [2.327, 7.048, 6.238], [5.233, 7.335, 5.753], [8.744, 0.51, 8.337], [4.521, 2.656, 7.141], [9.003, 8.474, 6.436], [3.875, 0.482, 9.425], [4.962, 10.728, 3.189], [6.625, 4.662, 6.266], [7.774, 0.292, 4.666], [4.073, 8.317, 8.282], [6.216, 9.793, 9.568], [10.096, 8.73, 7.95], [5.21, 2.696, 2.69]], "Si": [[3.38, 3.323, 10.485], [7.063, 5.482, 1.187], [2.206, 1.127, 1.769], [8.078, 0.985, 3.386], [1.315, 2.267, 5.151], [0.663, 8.922, 4.248], [10.309, 1.245, 2.677], [3.34, 8.979, 0.541], [9.042, 4.589, 4.826], [4.257, 4.918, 4.033], [1.849, 2.099, 9.203], [1.083, 0.288, 3.939], [7.448, 8.609, 10.072], [7.4, 7.112, 8.358], [6.111, 6.213, 3.286], [10.921, 2.975, 10.417], [7.962, 6.661, 4.736], [7.956, 3.246, 3.397], [4.276, 6.735, 0.362], [6.742, 3.233, 9.388], [1.355, 3.245, 7.246], [0.833, 6.789, 5.487], [9.743, 7.635, 3.569], [9.442, 6.762, 0.013], [8.638, 8.759, 1.956], [1.471, 8.567, 2.05], [1.294, 6.566, 9.638]]}}, "structure_relaxed_by_dft": {"cubic_cell_side_angstrom": 11.023, "positions_angstrom": {"B": [[10.865, 5.801, 1.121], [0.895, 5.792, 3.916], [4.443, 3.774, 7.324], [8.449, 3.988, 1.758], [8.598, 4.206, 8.215], [1.385, 3.977, 3.656], [10.666, 5.916, 8.652], [2.857, 4.579, 7.299], [9.027, 6.287, 7.721], [3.716, 4.383, 8.84], [4.089, 4.97, 6.032], [0.414, 9.567, 0.664], [10.153, 4.302, 9.164], [4.832, 6.514, 6.546], [6.893, 0.805, 1.822], [4.448, 5.914, 9.393], [5.655, 6.213, 8.109], [5.442, 4.554, 8.585], [2.953, 4.284, 2.513], [7.655, 7.317, 0.768], [1.061, 0.204, 0.306], [1.363, 5.608, 0.441], [10.649, 4.599, 3.709], [0.1, 0.032, 8.539], [4.112, 7.088, 8.07], [10.751, 0.963, 10.18], [1.293, 9.776, 8.826], [10.276, 8.629, 10.602], [1.657, 3.106, 2.059], [10.444, 9.382, 8.898], [4.748, 10.41, 0.564], [9.052, 9.704, 10.059], [2.393, 5.741, 3.197], [9.044, 0.211, 10.819], [1.85, 9.845, 10.486], [0.011, 3.289, 2.578], [1.495, 0.255, 9.602], [10.593, 6.133, 2.808], [4.118, 0.939, 1.11], [9.986, 4.645, 2.089], [9.532, 0.014, 9.089], [6.757, 8.62, 1.193], [9.211, 4.713, 6.778], [5.445, 1.858, 1.834], [10.483, 0.325, 0.859], [9.649, 9.847, 0.647], [2.808, 5.72, 1.457], [0.45, 4.03, 0.96], [6.69, 2.201, 0.606], [10.756, 4.386, 7.607], [0.777, 8.53, 9.941], [1.216, 6.585, 2.076], [10.506, 5.947, 6.93], [7.422, 0.615, 0.156], [4.612, 0.649, 10.35], [6.435, 10.305, 1.016], [7.647, 3.654, 0.269], [8.638, 4.104, 9.945], [6.22, 1.456, 10.112], [5.655, 4.965, 6.854], [6.058, 10.733, 10.386], [5.946, 7.101, 1.471], [8.205, 7.586, 6.629], [2.855, 5.919, 8.547], [2.375, 4.18, 0.868], [5.306, 0.099, 2.106], [9.078, 5.69, 9.403], [4.928, 2.174, 0.144], [3.122, 6.244, 6.843]], "H": [[1.955, 9.458, 7.886], [0.158, 0.527, 7.45], [3.239, 6.337, 3.932], [7.149, 8.175, 7.041], [2.296, 6.987, 6.22], [5.219, 7.318, 5.754], [8.762, 0.478, 8.3], [4.541, 2.599, 7.109], [8.967, 8.497, 6.516], [3.889, 0.537, 9.423], [4.997, 10.636, 3.153], [6.628, 4.643, 6.252], [7.908, 0.077, 4.629], [4.017, 8.257, 8.287], [6.172, 9.837, 9.485], [10.129, 8.726, 7.969], [5.261, 2.602, 2.758]], "Si": [[3.441, 3.323, 10.502], [7.044, 5.421, 1.183], [2.206, 1.146, 1.72], [8.113, 0.889, 3.399], [1.376, 2.473, 5.023], [0.65, 9.019, 4.264], [10.331, 1.347, 2.647], [3.363, 8.98, 0.511], [9.014, 4.581, 4.891], [4.283, 4.881, 3.96], [1.842, 2.109, 9.159], [1.139, 0.405, 3.879], [7.415, 8.702, 10.122], [7.307, 7.154, 8.413], [6.159, 6.254, 3.31], [10.905, 2.996, 10.395], [7.954, 6.683, 4.812], [7.984, 3.13, 3.486], [4.241, 6.726, 0.345], [6.826, 3.254, 9.303], [1.327, 3.282, 7.193], [0.676, 6.935, 5.554], [9.663, 7.745, 3.611], [9.497, 6.805, 0.039], [8.617, 8.847, 1.948], [1.531, 8.59, 2.08], [1.285, 6.563, 9.635]]}}, "run_times": ["melt and quenches on learned NEPs in LAMMPS, and an anneal on PET-MAD-S 1.6, 6 runs (113 to 114 atoms): 7,537 to 7,847 s each on 4 vCPUs (AMD EPYC).", "r²SCAN+rVV10 relaxation in VASP, 6 runs (113 to 114 atoms): 432 to 885 s each on 16 vCPUs (AMD EPYC, Intel Xeon).", "r²SCAN response to a field in VASP, 4 runs (113 atoms): 1,053 to 2,085 s each on 16 vCPUs (AMD EPYC, Intel Xeon).", "r²SCAN+rVV10 force constants in VASP, 3 runs (113 atoms): 537 to 912 s each on 16 vCPUs (AMD EPYC).", "r²SCAN+rVV10 elastic constants in VASP, 6 runs (113 to 114 atoms): 506 to 4,805 s each on 16 vCPUs (AMD EPYC, Intel Xeon).", "HSE06 levels in VASP, 4 runs (113 atoms): 57 to 208 s each on 16 vCPUs (AMD EPYC, Intel Xeon).", "r²SCAN optical spectrum in VASP, 4 runs (113 atoms): 275 to 368 s each on 16 vCPUs (AMD EPYC).", "r²SCAN response to a field in VASP (again, by damped steps, as the Born charges had missed their sum rule) (113 atoms): 1,843 s on 16 vCPUs (Intel Xeon).", "r²SCAN+rVV10 force constants in VASP, with no result: 218 s on 16 vCPUs (Intel Xeon).", "r²SCAN response to a field in VASP (again, by damped steps, as the Born charges had missed their sum rule), with no result: 6,126 s on 16 vCPUs (AMD EPYC)."]}